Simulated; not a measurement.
{"formula": "Ba2ZnBi2", "space_group": "Ibam", "property": "point defect", "of": {"defect": "Ba on Zn's site"}, "method": {"name": "HSE06 supercell at one k-point, with the atoms held where r²SCAN+rVV10 left them after a search in PBEsol, and corrected for its size", "program": "VASP 6.6.1, with our DFT code for the band gap and the permittivities, and pydefect 0.10.1 for the correction"}, "notes": ["Charges from +2 to −2 were calculated, in a supercell of 50 atoms whose images lie 13.4 Å apart. There, at one mean-value k-point, away from Γ, VASP relaxed 13 defect structures with PBEsol, and then, with r²SCAN+rVV10, the best at each charge that the defect held. A relaxation stops, often at its first step in the second functional, once it is predicted to gain under 4 meV more in the first or 8 meV in the second, and that gain is counted. One that runs out of steps may have up to 50 meV left. The size correction (after Kumagai and Oba) uses a static permittivity of 17 to 26 by axis.", "An electron that might trap itself beside it wasn't sought. Only the nearest neighbours are listed, so longer bonds may be left out.", "The remaining notes are on the crystal's structure and ground state.", "Without spin–orbit coupling, the gap in r²SCAN+rVV10 of a compound of Pb, Bi or Po can be far wider than the real one, as it is in PbTe and Bi₂Te₃.", "With spin–orbit coupling a gap in r²SCAN+rVV10 is usually too narrow, so it needn't be nearer the real one than the gap without."], "structure": {"cell": {"a": 7.299, "b": 14.372, "c": 7.096}, "sites": [["Ba", "8j", 0.207, 0.3647, 0], ["Zn", "4a", 0, 0, 0.25], ["Bi", "8j", 0.2088, 0.1129, 0]], "relaxed_in": "r²SCAN+rVV10", "starting_structure": "a measured one from the Crystallography Open Database"}, "values": {"host_band_gap_eV": 0.55, "stable_charges": [0], "transition_levels": []}, "ground_state": {"method": "r²SCAN+rVV10", "program": "our DFT code", "energy_above_hull_meV_per_atom": 0, "magnetic_order": "none"}, "notes_on_the_results": {"notes": ["VASP then ran HSE06 on one of the defect's structures and on the perfect cell, with the atoms held. Those are the states that were stable in r²SCAN or might become so, and the hybrid hasn't tested any other charge. The valence-band top is the perfect cell's highest level, moved by r²SCAN's step from its k-point to the true top, and the gap of 0.6 eV is HSE06's by our DFT code. Spin–orbit coupling is left out, and may narrow that gap by up to about 1 eV.", "The defect is neutral at every Fermi level, with no level found in the gap. No positive state was found to be stable in the gap. No negative state was found to be stable in the gap.", "Counting from the valence-band top, the study from r²SCAN+rVV10's energies, in the same gap, has no level in the gap.", "At a charge of 0, it has 4 Bi at 3.20 Å, 4 Ba at 3.56 Å and 2 Zn at 3.55 Å, where Zn had 4 Bi at 2.85 Å, 4 Ba at 3.39 Å and 2 Zn at 3.55 Å.", "The remaining notes are on the crystal's structure and ground state.", "Spin–orbit coupling takes the ground state's density of states at the Fermi level from 0.00 to 0.07 per eV per atom."], "on_the_method": {"known_error": "This sort of defect wasn't checked systematically, but donors' levels deeper than 0.1 eV were 0.3 eV from measured ones on average, and anion vacancies' 0.5 eV."}}, "run_times": {"this_property": ["Our DFT code, r²SCAN single point, 2 runs (10 atoms): 9 s (32 k-points) and 12 s (120 k-points) on 4 vCPUs (AMD EPYC).", "Our DFT code, r²SCAN single point with band energies (10 atoms, 72 k-points, bands at 80 k-points): 10 s on 16 vCPUs (AMD EPYC).", "Our DFT code, r²SCAN single point with band energies (10 atoms, 72 k-points, bands at 22 k-points): 17 s on 4 vCPUs (AMD EPYC).", "Our DFT code, HSE06 single point with band energies (10 atoms, 48 k-points, bands at 2 k-points): 96 s on 16 vCPUs (Intel Xeon).", "Our DFT code, r²SCAN single point with band energies (10 atoms, 48 k-points, bands at 4 k-points): 13 s on 4 vCPUs (Intel Xeon Platinum 8488C).", "Our DFT code, r²SCAN DFPT Γ-point phonons, permittivity and Born charges with their ground state (10 atoms, 120 k-points, 7×7×7 k-mesh for the density and further k-points of its own for the field's response): 11 s on one H100 GPU.", "pydefect, finite-size charge corrections, 11 runs: 2 to 3 s each on 4 vCPUs (Intel Xeon), summing to 27 s.", "Its runs, timed or not, include those on the perfect crystal, and the semilocal search for the defect's structures."]}}